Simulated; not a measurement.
{"formula": "RbBaTaS4", "space_group": "P2_1/m", "property": "Bader charges", "method": {"name": "r²SCAN+rVV10, with Bader's analysis of the density", "program": "our DFT code", "known_error": "In our tests on over 100 crystals, our DFT code's and VASP's mean charges of an element differed by 0.01 e in the median, and by about 0.3 e at most, in perchlorates, where our DFT code's match a calculation with all the electrons."}, "notes": ["A Bader charge is not an oxidation state: in a salt it's usually smaller, and in an alloy it also counts how the atoms share the space.", "Our own script averages the atoms' charges, and gives any maximum of the density on a bond between two like atoms of a non-metal or metalloid to those atoms.", "The values leave out spin–orbit coupling.", "The remaining notes are on the crystal's structure and ground state.", "The gap in r²SCAN+rVV10 is typically 20 to 30% too narrow, by our tests."], "caution": "The crystal's structure or ground state is in some doubt; see the notes after the results.", "structure": {"cell": {"a": 7.17, "b": 6.938, "c": 9.102, "beta": 108.06}, "sites": [["Rb", "2e", 0.2034, 0.25, 0.4271], ["Ba", "2e", 0.27, 0.25, 0.9511], ["Ta", "2e", 0.7013, 0.25, 0.7977], ["S", "2e", 0.8771, 0.25, 0.0535], ["S", "2e", 0.9035, 0.25, 0.6491], ["S", "4f", 0.5028, 0.0072, 0.249]], "relaxed_in": "r²SCAN+rVV10", "starting_structure": "a calculated one from the Alexandria database"}, "values": {"mean_charges_e": {"Rb": 0.84, "Ba": 1.51, "Ta": 2.03, "S": -1.1}, "mean_basin_volumes_Å3": {"Rb": 28.7, "Ba": 27.1, "Ta": 14.4, "S": 36.0}}, "ground_state": {"method": "r²SCAN+rVV10", "program": "our DFT code", "energy_above_hull_meV_per_atom": 22, "magnetic_order": "none"}, "notes_on_the_results": {"notes": ["The remaining notes are on the crystal's structure and ground state.", "The crystal lies 22 meV per atom above another structure of this formula, one from the Materials Project in space group Pnma."]}, "run_times": {"this_property": ["Our DFT code, r²SCAN+rVV10 single point with Bader charges (14 atoms, 96 k-points): 7 s on 16 vCPUs (AMD EPYC)."]}}